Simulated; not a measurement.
{"formula": "CoTi3V2(PO4)6", "space_group": "P1", "property": "orbital make-up of the electronic states", "method": {"name": "r²SCAN+U (U = 2.3 eV on Co, 1.4 eV on Ti and 1 eV on V), with Löwdin's projections of the states", "program": "our DFT code", "known_error": "In our tests on eleven compounds of Cr to Ni, VASP's U, which acts on other orbitals than our DFT code's, gave the d states 1 to 9 points more of the valence edge, in one made the lowest empty state another band's, and moved the d states' centre up by up to 0.4 eV and the anion's p down by up to 0.6 in the five where those were compared, while another choice of orbitals often changes a share by 10 to 60% of itself."}, "notes": ["Our DFT code projects the states on free atoms' orbitals, made orthogonal by Löwdin's method, and our own script averages over energy, so counts and shares are approximate.", "A shell's centre is the mean energy of the middle 80% of its filled states, over all its element's atoms, and its marks are the means around their 10% and 90% points. Its count includes its share of the bonds, so a formally empty shell has one too.", "What a shell has below the lowest energy that is counted, as in the 2s bands of N, O and F, is left out, so its count can be short.", "Energies are from the valence-band top, and states are counted down to −12 eV. A shell may have gaps between its marks, so its centre is a mean and needn't be a level. Weight in a distant band can pull a mark far out, and the centre too.", "The U lowers the filled states of the shell that it acts on and raises the empty ones, so these figures depend on its size.", "The shares of the highest filled and the lowest empty state are means over any states that are degenerate with them. Those within 0.3 eV can differ, since a flatter band nearby can outweigh that state.", "The rest of the states lies in shells that aren't named, such as most elements' outer s, or in no orbital, as between the atoms. Most metals' empty p shells aren't projected on, so their neighbours' counts and shares take in part of that weight.", "The remaining notes are on the crystal's structure and ground state.", "In our tests on oxides, the gap in r²SCAN with a U missed measured ones by 0.5 eV on average, and was about as often too wide as too narrow.", "r²SCAN+U can choose the wrong magnetic order, or give one to a crystal that really has none.", "With a U, an order of the d orbitals can distort a crystal far more than it really does."], "caution": "The crystal's structure or ground state is in some doubt; see the notes after the results.", "values": {"filled_shells": {"Co 3d": {"electrons_per_atom": 7.2, "centre_eV": -3.0, "lower_mark_eV": -6.3, "upper_mark_eV": -0.9}, "Ti 3d": {"electrons_per_atom": 1.9, "centre_eV": -6.16, "lower_mark_eV": -9.5, "upper_mark_eV": -3.2}, "V 3d": {"electrons_per_atom": 3.4, "centre_eV": -0.86, "lower_mark_eV": -5.7, "upper_mark_eV": 0.0}, "P 3p": {"electrons_per_atom": 1.0, "centre_eV": -7.45, "lower_mark_eV": -8.7, "upper_mark_eV": -4.5}, "O 2p": {"electrons_per_atom": 5.0, "centre_eV": -5.23, "lower_mark_eV": -8.8, "upper_mark_eV": -2.8}}, "shares_within_0.3_eV_of_the_valence_band_top_percent": {"V 3d": 86, "O 2p": 8, "Ti 3d": 3, "P 3p": 1, "the rest": 2}, "shares_within_0.3_eV_of_the_conduction_band_bottom_percent": {"Ti 3d": 82, "O 2p": 10, "V 3d": 2, "P 3p": 2, "the rest": 4}, "shares_of_the_highest_filled_state_percent": {"V 3d": 88, "O 2p": 10, "Ti 3d": 1, "the rest": 1}, "shares_of_the_lowest_empty_state_percent": {"Ti 3d": 80, "O 2p": 7, "V 3d": 7, "P 3p": 1, "the rest": 5}, "other_spins_edge_below_the_valence_band_top_eV": 0.83, "other_spins_edge_above_the_conduction_band_bottom_eV": 0.14, "top_and_bottom_have_opposite_spins": false}, "structure": {"cell": {"a": 8.476, "b": 8.483, "c": 8.483, "alpha": 60.76, "beta": 60.73, "gamma": 60.8}, "sites": [["Co", "1a", 0, 0, 0], ["Ti", "1a", 0.2113, 0.2146, 0.2153], ["Ti", "1a", 0.5024, 0.505, 0.5065], ["Ti", "1a", 0.7144, 0.718, 0.7179], ["V", "1a", 0.3586, 0.3612, 0.3624], ["V", "1a", 0.8568, 0.8608, 0.8609], ["P", "1a", 0.104, 0.4027, 0.8154], ["P", "1a", 0.3149, 0.9046, 0.6076], ["P", "1a", 0.3989, 0.8136, 0.109], ["P", "1a", 0.6047, 0.3181, 0.9053], ["P", "1a", 0.8108, 0.1081, 0.4026], ["P", "1a", 0.9022, 0.6072, 0.3187], ["O", "1a", 0.0444, 0.2509, 0.8428], ["O", "1a", 0.0996, 0.447, 0.3031], ["O", "1a", 0.1233, 0.9039, 0.7635], ["O", "1a", 0.1689, 0.3562, 0.9796], ["O", "1a", 0.2471, 0.839, 0.0504], ["O", "1a", 0.2663, 0.433, 0.6186], ["O", "1a", 0.2992, 0.1021, 0.4477], ["O", "1a", 0.3514, 0.9787, 0.1731], ["O", "1a", 0.3776, 0.7508, 0.5237], ["O", "1a", 0.4303, 0.617, 0.2708], ["O", "1a", 0.4448, 0.3014, 0.1031], ["O", "1a", 0.476, 0.8618, 0.673], ["O", "1a", 0.5202, 0.3807, 0.7519], ["O", "1a", 0.5963, 0.8061, 0.9472], ["O", "1a", 0.6138, 0.2696, 0.4346], ["O", "1a", 0.6691, 0.4801, 0.8621], ["O", "1a", 0.748, 0.5235, 0.3814], ["O", "1a", 0.7615, 0.1276, 0.9033], ["O", "1a", 0.8023, 0.9467, 0.6005], ["O", "1a", 0.8379, 0.0502, 0.25], ["O", "1a", 0.8589, 0.6727, 0.4799], ["O", "1a", 0.902, 0.763, 0.1272], ["O", "1a", 0.9431, 0.6005, 0.8065], ["O", "1a", 0.9752, 0.1728, 0.3565]], "relaxed_in": "r²SCAN+U (U = 2.3 eV on Co, 1.4 eV on Ti and 1 eV on V)", "starting_structure": "a calculated one from the Materials Project"}, "ground_state": {"method": "r²SCAN+U", "program": "our DFT code", "energy_above_hull_meV_per_atom": 27, "magnetic_order": "ferromagnetic", "kind_of_order_is_decided_in_this_method": false}, "notes_on_the_results": {"notes": ["The remaining notes are on the crystal's structure and ground state.", "The crystal's structure is within 0.1 Å of space group R3.", "The crystal's relaxation began in space group R3 with 36 atoms in the primitive cell, and didn't keep that symmetry.", "The lowest calculated mixture of competing phases rests on the fitted energy of Co, with which that metal's compounds are usually off by 0.1 eV for each of its atoms, and seldom by over 0.3. Alloys and other metal-rich compounds of Co are left out in r²SCAN+U, and one of them might lower the mixture.", "The magnetic order is undecided, since the lowest states are too close to rank with confidence.", "The electrons with a U may settle in several states, and this is the lowest that a search found in this cell."]}, "run_times": {"this_property": ["Our DFT code, r²SCAN+U single point with density of states (36 atoms, 5×5×5 k-mesh, 8×8×8 k-mesh for the density of states, spin-polarised): 12 min on 16 vCPUs (AMD EPYC)."]}}